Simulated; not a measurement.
{"material": "amorphous Ga₁O₁.₀₉N₀.₂₇ on GaN", "family": "amorphous insulators on GaN and silicon carbide", "design": {"channel": "GaN", "host": "Ga", "guest": null, "share": 0.3, "nitrogen": 0.2}, "what": "one cell of amorphous Ga₁O₁.₀₉N₀.₂₇", "formula": "Ga55N15O60", "method": "Quenched from the melt with the learned potential PET-MAD, which also gave the vibrations, and relaxed with its cell in r²SCAN (our DFT code). The gap with vibrations is from one snapshot, so its difference from the gap at rest is noisy. A gap is at Γ. It passes over one filled level for every 20 anions, and up to as many empty ones that are spread over fewer than ten atoms. The optical permittivity is from r²SCAN in VASP.", "check_against_measurements": {"summary": "Barriers for holes were compared with 18 photoemission values from three groups, mostly of simple oxides on GaN. A change of insulator within one group's values was 0.63 eV off, against 1.03 eV for predicting no change, but among the metal oxides alone it was hardly better than predicting no change. Barriers for electrons failed the same check (1.6 eV off, no better than no change), and oxynitrides, the interface's own dipole and the other properties are unchecked.", "properties": {"barrier for holes": {"bar": "missed, with an error in a change of 0.63 eV, where 0.5 was allowed and predicting no change gives 1.03", "least_change_taken_as_resolved": "0.65 eV"}}, "failed": {"barrier for electrons": "an error in a change of 1.63 eV, against a bar of 0.50 and 1.60 for predicting no change"}}, "known_limit": "Against 12 measured cases on GaN and SiC, ten of this method's conduction edges were within about 0.8 eV, as often high as low. MgO's was about 3 eV too low, and that of an oxide of Al and Ti 1.5 eV too high. So a change in the barrier for electrons between insulators was no better than predicting none.", "caveats": ["By our own rule, a cell is partly crystallised if its cations' strongest Bragg peak is over half a perfect crystal's. Glassy ones have 0.15 to 0.4 of it, and some lie between.", "The hybrid's gaps of these glasses can miss those of real films by about 2 eV either way. Silica's is 9.9 eV against a measured 8.9 (Afanas'ev and Stesmans, 2000), and MgO's barriers on GaN are 2.3 eV for holes and 0.1 for electrons, against a measured 1.2 and 2.8 (Supardan and colleagues, 2019)."], "quench_ps": 14.4, "partly_crystallised": false, "density_g_cm3": 5.131, "optical_permittivity_zz": 3.902, "gap_ev": {"r2scan": 1.862, "hse06": 2.85, "dielectric_dependent_pbe0": 3.634, "dielectric_dependent_pbe0_with_vibrations": 3.375}, "cations": {"Ga": {"anions_around": 4.255, "median_bond_angstrom": 1.896}}, "largest_force_left_ev_angstrom": 0.038, "structure_from_learned_potential": {"lattice_angstrom": [[11.804, 0.0, 0.0], [0.0, 11.804, 0.0], [0.0, 0.0, 11.804]], "sites_fractional": [["O", 0.5689, 0.6259, 0.9471], ["O", 0.0795, 0.2241, 0.9664], ["Ga", 0.6149, 0.6137, 0.8018], ["O", 0.8822, 0.3527, 0.8943], ["O", 0.8651, 0.0706, 0.5983], ["Ga", 0.2358, 0.5494, 0.1384], ["O", 0.2608, 0.6881, 0.2982], ["O", 0.3738, 0.7629, 0.5032], ["O", 0.2717, 0.1588, 0.3718], ["Ga", 0.5881, 0.2541, 0.1252], ["O", 0.7216, 0.437, 0.0826], ["Ga", 0.0118, 0.4227, 0.2706], ["O", 0.605, 0.898, 0.6421], ["Ga", 0.3209, 0.9148, 0.4448], ["O", 0.9988, 0.0216, 0.0156], ["Ga", 0.9306, 0.7176, 0.2659], ["O", 0.2379, 0.996, 0.8713], ["Ga", 0.4022, 0.4398, 0.0036], ["Ga", 0.9243, 0.911, 0.6342], ["O", 0.942, 0.9042, 0.4802], ["Ga", 0.934, 0.1635, 0.9771], ["Ga", 0.7472, 0.441, 0.6084], ["Ga", 0.1641, 0.7648, 0.9716], ["Ga", 0.3593, 0.4072, 0.5231], ["O", 0.495, 0.6966, 0.7205], ["O", 0.4392, 0.3528, 0.4068], ["Ga", 0.8285, 0.1995, 0.2437], ["O", 0.6015, 0.6673, 0.5077], ["O", 0.0623, 0.8077, 0.2946], ["Ga", 0.1334, 0.3092, 0.0964], ["Ga", 0.4567, 0.7006, 0.0181], ["O", 0.1369, 0.4128, 0.8357], ["O", 0.8729, 0.3405, 0.3102], ["O", 0.9413, 0.7413, 0.6657], ["O", 0.2577, 0.6073, 0.7221], ["N", 0.1344, 0.669, 0.094], ["O", 0.0922, 0.3682, 0.4435], ["N", 0.005, 0.4342, 0.1035], ["Ga", 0.9182, 0.0664, 0.4522], ["Ga", 0.5549, 0.7959, 0.2243], ["Ga", 0.7967, 0.7784, 0.0764], ["Ga", 0.3592, 0.1964, 0.0126], ["O", 0.8429, 0.9108, 0.7616], ["Ga", 0.5528, 0.0443, 0.366], ["Ga", 0.3076, 0.086, 0.2431], ["Ga", 0.1397, 0.0828, 0.5924], ["Ga", 0.1599, 0.8907, 0.7676], ["N", 0.5959, 0.1329, 0.4903], ["O", 0.871, 0.6406, 0.1312], ["O", 0.388, 0.5744, 0.0911], ["N", 0.6279, 0.9338, 0.2678], ["O", 0.2455, 0.411, 0.0549], ["N", 0.9404, 0.591, 0.8975], ["O", 0.7285, 0.718, 0.7753], ["Ga", 0.1544, 0.041, 0.0192], ["Ga", 0.3546, 0.7175, 0.7833], ["O", 0.4647, 0.9556, 0.4744], ["O", 0.8868, 0.1092, 0.8426], ["O", 0.4746, 0.3413, 0.6245], ["O", 0.2907, 0.9264, 0.2876], ["Ga", 0.7188, 0.5713, 0.1548], ["N", 0.4639, 0.3051, 0.0552], ["Ga", 0.938, 0.9386, 0.8922], ["N", 0.0582, 0.8246, 0.8684], ["Ga", 0.526, 0.7738, 0.5832], ["Ga", 0.7456, 0.3423, 0.8175], ["Ga", 0.6905, 0.8709, 0.778], ["N", 0.0685, 0.2218, 0.6859], ["Ga", 0.3622, 0.9127, 0.9895], ["Ga", 0.3933, 0.6529, 0.3833], ["N", 0.4749, 0.8536, 0.0933], ["Ga", 0.5543, 0.9979, 0.1251], ["O", 0.0025, 0.4798, 0.659], ["O", 0.4681, 0.0893, 0.2331], ["O", 0.8512, 0.2276, 0.0897], ["O", 0.2115, 0.8961, 0.0739], ["O", 0.4326, 0.0577, 0.9676], ["O", 0.6728, 0.265, 0.254], ["N", 0.2398, 0.1445, 0.1063], ["O", 0.6304, 0.117, 0.0547], ["Ga", 0.0027, 0.5854, 0.0448], ["N", 0.662, 0.4663, 0.7473], ["Ga", 0.1397, 0.2334, 0.3721], ["Ga", 0.0905, 0.358, 0.5974], ["Ga", 0.9903, 0.4694, 0.8192], ["Ga", 0.5213, 0.3724, 0.7692], ["O", 0.1805, 0.9294, 0.4993], ["N", 0.1053, 0.6757, 0.5045], ["N", 0.41, 0.4533, 0.8456], ["O", 0.8083, 0.7595, 0.3617], ["O", 0.0591, 0.1316, 0.4653], ["Ga", 0.1464, 0.5914, 0.3703], ["Ga", 0.895, 0.7212, 0.8196], ["O", 0.1804, 0.4787, 0.2694], ["Ga", 0.1989, 0.811, 0.2144], ["O", 0.2452, 0.3861, 0.6293], ["O", 0.5095, 0.6705, 0.2931], ["Ga", 0.9107, 0.178, 0.7003], ["O", 0.072, 0.2685, 0.2369], ["N", 0.329, 0.7638, 0.9292], ["O", 0.676, 0.3775, 0.4848], ["Ga", 0.5363, 0.0394, 0.6024], ["Ga", 0.3361, 0.093, 0.7769], ["O", 0.8411, 0.8206, 0.9422], ["Ga", 0.729, 0.6446, 0.4307], ["O", 0.2714, 0.8168, 0.6879], ["O", 0.6395, 0.9564, 0.8914], ["Ga", 0.9695, 0.6151, 0.5794], ["O", 0.0614, 0.978, 0.6842], ["O", 0.7133, 0.5396, 0.3081], ["Ga", 0.2468, 0.6833, 0.5841], ["O", 0.9884, 0.5777, 0.3266], ["Ga", 0.8645, 0.3847, 0.0529], ["Ga", 0.5811, 0.0978, 0.89], ["Ga", 0.1428, 0.2552, 0.8251], ["O", 0.4894, 0.082, 0.7474], ["Ga", 0.5458, 0.28, 0.4928], ["O", 0.2937, 0.2209, 0.86], ["O", 0.8747, 0.8575, 0.1811], ["Ga", 0.7278, 0.3891, 0.34], ["Ga", 0.0748, 0.8296, 0.4493], ["O", 0.286, 0.0847, 0.6339], ["O", 0.8167, 0.3079, 0.6786], ["O", 0.8251, 0.5592, 0.5318], ["Ga", 0.7862, 0.9217, 0.2917], ["O", 0.6661, 0.7166, 0.1347], ["N", 0.8427, 0.067, 0.3196], ["O", 0.3155, 0.5567, 0.4816], ["O", 0.6178, 0.2524, 0.8433], ["Ga", 0.2749, 0.4589, 0.7688]]}, "structure_after_r2scan": {"lattice_angstrom": [[11.541, -0.07, -0.083], [-0.07, 11.608, 0.157], [-0.083, 0.157, 12.093]], "sites_fractional": [["O", 0.5951, 0.6233, 0.9658], ["O", 0.0786, 0.2291, 0.965], ["Ga", 0.6219, 0.6076, 0.8195], ["O", 0.8753, 0.3498, 0.8876], ["O", 0.8695, 0.0589, 0.5954], ["Ga", 0.2501, 0.5656, 0.1566], ["O", 0.2945, 0.6926, 0.2709], ["O", 0.3894, 0.7356, 0.526], ["O", 0.263, 0.134, 0.3675], ["Ga", 0.6102, 0.2733, 0.1079], ["O", 0.7124, 0.4203, 0.0763], ["Ga", 0.0077, 0.4267, 0.2548], ["O", 0.606, 0.8822, 0.6322], ["Ga", 0.2909, 0.981, 0.428], ["O", 0.0002, 0.0187, 0.0185], ["Ga", 0.9247, 0.7032, 0.2631], ["O", 0.2204, 0.0201, 0.8602], ["Ga", 0.4006, 0.4497, 0.0061], ["Ga", 0.927, 0.899, 0.6288], ["O", 0.9447, 0.8966, 0.4759], ["Ga", 0.9323, 0.1605, 0.977], ["Ga", 0.6972, 0.4917, 0.5951], ["Ga", 0.1711, 0.7696, 0.9728], ["Ga", 0.354, 0.4002, 0.5293], ["O", 0.5031, 0.6935, 0.7422], ["O", 0.4164, 0.3165, 0.424], ["Ga", 0.8329, 0.1976, 0.242], ["O", 0.6114, 0.6236, 0.5374], ["O", 0.0597, 0.7967, 0.2875], ["Ga", 0.1415, 0.3116, 0.097], ["Ga", 0.4761, 0.7056, 0.0245], ["O", 0.136, 0.4212, 0.8376], ["O", 0.878, 0.3355, 0.313], ["O", 0.9466, 0.7358, 0.6654], ["O", 0.2513, 0.6284, 0.7185], ["N", 0.1378, 0.6754, 0.0953], ["O", 0.1129, 0.3768, 0.4577], ["N", 0.0033, 0.4307, 0.0964], ["Ga", 0.9212, 0.0624, 0.4529], ["Ga", 0.5579, 0.8013, 0.2338], ["Ga", 0.7904, 0.7753, 0.0759], ["Ga", 0.3687, 0.2036, 0.0017], ["O", 0.8496, 0.9028, 0.7586], ["Ga", 0.5511, 0.0483, 0.3676], ["Ga", 0.3061, 0.0914, 0.2258], ["Ga", 0.1266, 0.1071, 0.6133], ["Ga", 0.1592, 0.8994, 0.7728], ["N", 0.605, 0.1257, 0.4938], ["O", 0.8631, 0.6309, 0.1262], ["O", 0.4063, 0.58, 0.0997], ["N", 0.6329, 0.9417, 0.2738], ["O", 0.2469, 0.4284, 0.0623], ["N", 0.9398, 0.5909, 0.9003], ["O", 0.7336, 0.7123, 0.7743], ["Ga", 0.1571, 0.0492, 0.0098], ["Ga", 0.3573, 0.7245, 0.7895], ["O", 0.4429, 0.9661, 0.4652], ["O", 0.8862, 0.098, 0.8472], ["O", 0.4765, 0.3478, 0.6295], ["O", 0.2708, 0.9384, 0.2763], ["Ga", 0.7056, 0.5612, 0.1427], ["N", 0.4697, 0.3135, 0.0528], ["Ga", 0.9354, 0.938, 0.8959], ["N", 0.0582, 0.8242, 0.8694], ["Ga", 0.5319, 0.7429, 0.5981], ["Ga", 0.7416, 0.3349, 0.7974], ["Ga", 0.6917, 0.8667, 0.7711], ["N", 0.0598, 0.2266, 0.6977], ["Ga", 0.373, 0.9136, 0.9971], ["Ga", 0.3921, 0.6601, 0.3908], ["N", 0.487, 0.8601, 0.0995], ["Ga", 0.5658, 0.0089, 0.1356], ["O", 0.99, 0.4775, 0.6636], ["O", 0.4672, 0.0921, 0.2321], ["O", 0.8535, 0.2243, 0.0888], ["O", 0.2196, 0.9043, 0.0644], ["O", 0.4298, 0.0605, 0.9554], ["O", 0.6757, 0.2592, 0.2508], ["N", 0.2428, 0.1578, 0.0952], ["O", 0.6334, 0.1221, 0.0473], ["Ga", 0.0064, 0.5869, 0.0429], ["N", 0.658, 0.4684, 0.7475], ["Ga", 0.144, 0.2386, 0.3783], ["Ga", 0.0864, 0.3645, 0.6091], ["Ga", 0.9837, 0.4705, 0.8197], ["Ga", 0.5112, 0.3769, 0.7756], ["O", 0.1972, 0.8764, 0.4962], ["N", 0.1049, 0.6607, 0.5059], ["N", 0.409, 0.4714, 0.85], ["O", 0.8011, 0.7542, 0.3557], ["O", 0.0623, 0.1394, 0.4742], ["Ga", 0.1495, 0.5432, 0.4039], ["Ga", 0.9007, 0.7245, 0.8194], ["O", 0.1755, 0.4815, 0.2683], ["Ga", 0.1982, 0.8089, 0.2095], ["O", 0.2437, 0.3956, 0.6409], ["O", 0.5399, 0.6951, 0.3446], ["Ga", 0.8985, 0.1654, 0.7032], ["O", 0.0837, 0.2724, 0.2419], ["N", 0.3412, 0.7664, 0.934], ["O", 0.6642, 0.3835, 0.4835], ["Ga", 0.5298, 0.0243, 0.5947], ["Ga", 0.3359, 0.1002, 0.767], ["O", 0.8361, 0.819, 0.9442], ["Ga", 0.7007, 0.6411, 0.4075], ["O", 0.2852, 0.8417, 0.7023], ["O", 0.6377, 0.9507, 0.8803], ["Ga", 0.9603, 0.6117, 0.5752], ["O", 0.0674, 0.9707, 0.6697], ["O", 0.7002, 0.5272, 0.2945], ["Ga", 0.2388, 0.7331, 0.5879], ["O", 0.981, 0.5653, 0.3279], ["Ga", 0.8621, 0.3818, 0.0395], ["Ga", 0.5798, 0.0935, 0.8837], ["Ga", 0.1457, 0.2621, 0.8294], ["O", 0.4874, 0.071, 0.7369], ["Ga", 0.5441, 0.2709, 0.5053], ["O", 0.3037, 0.2321, 0.8506], ["O", 0.8717, 0.8522, 0.1783], ["Ga", 0.7291, 0.3796, 0.3463], ["Ga", 0.0682, 0.8088, 0.4365], ["O", 0.281, 0.1012, 0.6243], ["O", 0.8005, 0.2809, 0.6739], ["O", 0.819, 0.5632, 0.5157], ["Ga", 0.7944, 0.9178, 0.2922], ["O", 0.6587, 0.7136, 0.1452], ["N", 0.8615, 0.0626, 0.3151], ["O", 0.3127, 0.5361, 0.4534], ["O", 0.6071, 0.2519, 0.843], ["Ga", 0.2714, 0.4793, 0.7694]]}, "run_times": ["r²SCAN and HSE06 on the channel's crystal in our DFT code (4 atoms): 11 s on 16 vCPUs (Intel Xeon).", "melt, quench and vibrations of the glass with PET-MAD, 6 runs (130 atoms): 6,587 to 6,992 s each on 4 vCPUs (AMD EPYC).", "r²SCAN relaxation of the glass in our DFT code, 6 runs (130 atoms): 190 to 612 s each on 16 vCPUs (AMD EPYC, Intel Xeon).", "levels of the glass in our DFT code, once with HSE06 and twice with dielectric-dependent PBE0, 6 runs (130 atoms): 542 to 1,882 s each on 16 vCPUs (AMD EPYC, Intel Xeon).", "melt and quench of the insulator on the channel with PET-MAD, 10 runs (311 atoms): 1,259 to 1,841 s each on 16 vCPUs (AMD EPYC).", "r²SCAN relaxation of the stack in our DFT code, 10 runs (401 atoms): 357 to 1,162 s each on 16 vCPUs (Intel Xeon)."]}